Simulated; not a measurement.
{"formula": "Ba2FeIrO6", "space_group": "P-3m1", "property": "magnetic ground state among collinear orders", "method": {"name": "r²SCAN+U (U = 2.5 eV on Fe)", "program": "dft", "known_error": "On oxides and halides with a U in our tests, it told rightly whether a magnet has a net moment or is an antiferromagnet in 158 of 184, missed measured ordered moments by 0.3 μB on average, and gave an order to 10 of 11 that really have none. Its competing phases and elements may have used any of our builds. Put on one zero, their energies agreed within 0.13 meV per atom in nine of ten, but about one magnetic run in fifty ended in another state."}, "notes": ["The moments are spins alone, and a site's is that within a sphere whose radius is about 0.4 of its atom's shortest bond. That holds only a third to three quarters of a 4d or 5d ion's spin.", "A label such as Fe1 counts that element's sites, in the structure's order.", "The values with spin–orbit coupling rest on a further run, with no atom moved and the spins started along c. All the others leave it out.", "The polarisation is averaged over about 0.1 eV.", "Moments that are too large can reverse the polarisation's sign, as they do in iron.", "The magnetic orders were compared without spin–orbit coupling, which is strong on Ir, and can change which is lowest."], "caution": "Some of these results are doubtful; see the notes after them.", "values": {"magnetic_order": "ferrimagnetic", "kind_of_order_is_decided_in_this_method": true, "net_moment_μB_per_formula_unit": 0.78, "magnetisation_T": 0.068, "site_moments_μB": {"Fe1": -3.92, "Fe2": 3.84, "Ir1": 0.85, "Ir2": -0.89, "O1": 0.22, "O2": -0.27}, "spin_polarisation_at_fermi_level_percent": 22, "with_spin_orbit": {"sizes_of_spin_moments_μB": {"Fe": 3.87, "Ir": 0.78, "O": {"from": 0.01, "to": 0.25}}, "net_spin_moment_μB_per_formula_unit": 0.82}, "without_it_on_the_same_k_points": {"sizes_of_spin_moments_μB": {"Fe": 3.87, "Ir": 0.88, "O": {"from": 0.03, "to": 0.27}}, "net_spin_moment_μB_per_formula_unit": 0.76}, "list_of_orders": [{"order": "the ground state's order (spins opposed in all of the Fe2–Ir2 pairs at 2.71 Å, none of the Fe2–Ir1 pairs at 3.93 Å, none of the Fe1–Ir2 pairs at 4.00 Å and all of the Ir1–Ir2 pairs at 5.85 Å)", "energy_meV_per_magnetic_atom": -10.2}, {"order": "spins opposed in half of the Fe2–Ir2 pairs at 2.71 Å, half of the Fe2–Ir1 pairs at 3.93 Å, none of the Fe1–Ir2 pairs at 4.00 Å and none of the Ir1–Ir2 pairs at 5.85 Å", "energy_meV_per_magnetic_atom": -2.0}, {"order": "parallel spins", "energy_meV_per_magnetic_atom": 0}, {"order": "Fe opposed to Ir (spins opposed in all of the Fe2–Ir2 pairs at 2.71 Å, all of the Fe2–Ir1 pairs at 3.93 Å, all of the Fe1–Ir2 pairs at 4.00 Å and none of the Ir1–Ir2 pairs at 5.85 Å)", "energy_meV_per_magnetic_atom": 49}]}, "structure": {"cell": {"a": 5.746, "c": 14.105}, "sites": [["Ba", "2c", 0, 0, 0.2496], ["Ba", "2d", "1/3", "2/3", 0.0912], ["Ba", "2d", "1/3", "2/3", 0.4043], ["Fe", "1a", 0, 0, 0], ["Fe", "2d", "1/3", "2/3", 0.6497], ["Ir", "1b", 0, 0, 0.5], ["Ir", "2d", "1/3", "2/3", 0.8422], ["O", "6i", 0.1636, 0.8364, 0.5798], ["O", "6i", 0.1686, 0.8314, 0.919], ["O", "6i", 0.4853, 0.5147, 0.7532]], "relaxed_in": "r²SCAN+U (U = 2.5 eV on Fe)", "starting_structure": "a guess, made by putting other elements into another crystal's structure, and relaxing or resizing it with learned potentials"}, "ground_state": {"method": "r²SCAN+U", "program": "dft", "energy_above_hull_meV_per_atom": 0}, "notes_on_the_results": {"notes": ["By their coarse meshes of k-points, the list's energies can be several meV off.", "Spins are opposed in all of the Fe2–Ir2 pairs at 2.72 Å and in none of the Fe2–Ir1 pairs at 3.93 Å. The pairs that O bridges at over 140° are Fe–O–Ir at 3.93 Å (176°) and 3.99 Å (179°), all parallel.", "This is the lowest state found from 34 collinear starts. The list's distances and energies, per Fe or Ir atom, are from rougher runs with fewer k-points, on the structure relaxed from parallel spins. With the two compared states relaxed and with the full k-points, this state lies 12.7 meV per Fe or Ir atom below parallel spins. The list leaves out further states, from +2.0 up.", "The Ir ions lie on a symmetry axis and, by a rough count from the net moment, may have their d level partly filled. Uniform strains that split it led to no clearly lower state, but no run started from a Jahn–Teller distortion that alternates from ion to ion. So r²SCAN+U could have missed a gap that needs such a distortion, or an order of the orbitals or charges.", "The electrons with a U may settle in several states, and this is the lowest that a search found in this cell.", "The crystal comes out as a metal with its U, which suits insulators: a U favours moments, and an order of charges or orbitals that would open a gap can be missed."]}}